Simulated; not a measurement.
{"formula": "OsBr3Cl2", "space_group": "P-1", "property": "refractive index and optical absorption", "method": {"name": "r²SCAN+rVV10 by independent particles, moved to HSE06's gap, without excitons, local fields, phonons or spin–orbit coupling", "program": "dft", "known_error": "We have no test on magnets, and in our tests on 54 other crystals with direct gaps over 1.2 eV, it missed the refractive index measured below the gap by 3% on average."}, "notes": ["Spin–orbit coupling, which is left out, may change the gap and this spectrum.", "The onsets share the error of HSE06's gap. In our one test on a magnet of a 4d or 5d metal HSE06's gap was about 2 eV wider than the measured one, and in 44 magnetic insulators of 3d metals it missed by 0.7 eV on average.", "The remaining notes are on the crystal's structure and ground state.", "Without a U, the gap in r²SCAN+rVV10 of a compound with moments on an open d shell can be several times too narrow.", "With spin–orbit coupling a gap in r²SCAN+rVV10 is usually too narrow, so it needn't be nearer the real one than the gap without.", "The magnetic orders were compared without spin–orbit coupling, which is strong on Os, and can change which is lowest.", "r²SCAN+rVV10 can choose the wrong magnetic order, or give one to a crystal that really has none."], "caution": "Some of these results are doubtful; see the notes after them.", "structure": {"cell": {"a": 6.344, "b": 7.115, "c": 7.998, "alpha": 76.47, "beta": 74.97, "gamma": 70.92}, "sites": [["Os", "2i", 0.1018, 0.1643, 0.2857], ["Br", "2i", 0.1755, 0.0574, 0.5999], ["Br", "2i", 0.3661, 0.3577, 0.2129], ["Br", "2i", 0.3974, 0.8648, 0.2066], ["Cl", "2i", 0.0019, 0.2408, 0.023], ["Cl", "2i", 0.1921, 0.5714, 0.6184]], "relaxed_in": "r²SCAN+rVV10", "starting_structure": "a calculated one from the Alexandria database"}, "values": {"refractive_index_at_long_wavelengths": 2.64, "electronic_permittivity": 6.98, "refractive_index_at_589_nm": 3.06, "refractive_index_at_589_nm_by_polarisation": {"at 33° from c": 2.61, "at 33° from a": 3.15, "at 49° from b": 3.37}, "birefringence_at_long_wavelengths": 0.227, "birefringence_at_589_nm": 0.765, "abbe_number": null, "onset_of_direct_absorption_at_1_per_μm_eV": 1.57, "onset_above_band_gap_eV": 0.1, "onset_of_direct_absorption_at_10_per_μm_eV": 1.84, "direct_absorption_at_589_nm_per_μm": 32, "efficiency_of_an_ideal_solar_cell_0.5_μm_thick_by_direct_absorption_percent": 29.2}, "ground_state": {"method": "r²SCAN+rVV10", "program": "dft", "energy_above_hull_meV_per_atom": 3, "magnetic_order": "antiferromagnetic"}, "notes_on_the_results": {"notes": ["Every transition is moved up by 0.78 eV, which makes the least direct gap 1.49 eV, as in HSE06. That is also its band gap, to within 0.02 eV.", "The transition across r²SCAN+rVV10's least direct gap is forbidden or nearly so: its Kane energy 2|p|²/m is under 0.01 eV. No transition at that point up to 3.0 eV higher has a mean Kane energy of 1 eV.", "Some polarisation reaches 1 per μm at 1.52 eV, and at 1.63 eV all of them do, a spread of 0.11 eV. The first polarisation lies at 41° from c and the last at 18° from b, 80° apart.", "Up to 8 eV, the mean ε₂, smoothed by 0.1 eV, has peaks of 9.1 at 2.1 eV, 4.2 at 4.6 eV and 4.1 at 6.7 eV.", "Light of 589 nm lies above the direct gap, so the index there is the real part of a complex one, which we haven't tested and which can change fast with the wavelength. The mean index doesn't rise from 656 nm to 486, where it is 3.74 and 2.32, so it has no Abbe number.", "Sunlight (AM1.5G) offers 29.8 mA/cm² above the band gap of 1.48 eV, of which a film 500 nm thick on a mirror, with no reflection at its front, absorbs 27.0. With only the radiative loss of a perfect absorber with that gap, a film's efficiency would be 29.2%. That is as uncertain as the absorption near the edge.", "The shift exceeds the gap that it corrects, so the strength of the absorption near the edge is uncertain. Where that absorption is strong, the index is uncertain too, even at long wavelengths. In a magnet one shift for all transitions is crude, and those within an ion's own shell, which colour many such crystals, are missing. If p, d or f levels of Os form a band edge, spin–orbit coupling mixes them, which can brighten a weak or forbidden transition, though not one that parity forbids, and can shrink the spread between polarisations."]}, "run_times": {"this_property": ["HSE06 single point with band energies (24 atoms, 12 k-points, bands at 6 k-points, spin-polarised): 78 s on 32 vCPUs (Intel Xeon).", "r²SCAN+rVV10 single point with independent-particle optics (24 atoms, 60 k-points, 238 bands, k·p interpolation between the k-points, spin-polarised): 2.0 min on 16 vCPUs (Intel Xeon).", "r²SCAN+rVV10 single point with independent-particle optics (24 atoms, 60 k-points, 1 k-point for the optics, 57 empty bands, spin-polarised): 59 s on 16 vCPUs (Intel Xeon).", "Together these used 90 vCPU-minutes."]}}